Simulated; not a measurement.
{"formula": "HoVO4", "space_group": "I4_1/amd", "property": "the elastic constants, and the bulk, shear and Young's moduli", "method": {"name": "small strains, starting from the crystal as relaxed in vdW-DF-cx", "program": "VASP 6.6.1", "run_in": "vdW-DF-cx", "as_run": ["VASP strained the relaxed crystal, in vdW-DF-cx."], "in_general": "The cell is strained slightly along each independent direction, its atoms are relaxed, and the elastic constants are read from the stresses, in the ground state's own method and magnetic order. The moduli are Hill's means for a dense polycrystal at 0 K. They say how a perfect crystal gives at first, and nothing of when it yields or breaks. Our DFT code, VASP or ABINIT gives the forces and stresses, and our own scripts fit the constants to them. Outside our DFT code they also relax the atoms, and they correct VASP's stress for its cutoff.", "caveats": ["Our PAW files hold the 4f electrons of Ho in the core, as those of a trivalent ion, so its 4f moments and levels are left out unless a method treats that shell by name."]}, "notes": ["VASP strained the relaxed crystal, in vdW-DF-cx."], "caution": "Some of these results are doubtful; see the notes after them.", "values": {"bulk_modulus_in_GPa": 143, "shear_modulus_in_GPa": 53, "Young's_modulus_in_GPa": 141}, "structure": {"origin_choice": 2, "cell": {"a": 7.091, "c": 6.239}, "sites": [["Ho", "4a", 0, 0.75, 0.125], ["V", "4b", 0, 0.25, 0.375], ["O", "16h", 0, 0.0645, 0.1996]], "relaxed_in": "vdW-DF-cx", "starting_structure": "a measured one from the Crystallography Open Database"}, "notes_on_the_results": {"notes": ["Elastic constants in GPa (atoms relaxed under strains of about 1%, x along a and y in the plane of a and b): C₁₁ = 263, C₁₂ = 52.5, C₁₃ = 88.0, C₃₃ = 321, C₄₄ = 47.2, C₆₆ = 17.8.", "A polycrystal, by Hill's mean: bulk modulus 143 GPa, shear modulus 53.0 GPa, Young's modulus 141 GPa, Poisson's ratio 0.34. The crystal is so anisotropic that the mean is only a rough guide, since Reuss's and Voigt's bounds put the shear modulus between 42.3 and 63.7 GPa."]}, "run_times": {"this_calculation": ["The learned potential PET-OMat, finite-difference Hessian to precondition DFT's relaxation, 4 runs (12 atoms): 12 to 13 s each on 4 vCPUs (AMD EPYC), summing to 49 s.", "VASP, vdW-DF-cx relaxation in a fixed cell for the elastic constants, 4 runs (12 atoms, 5×5×5 k-mesh): from 2.3 min (3 steps) to 5.5 min (4 steps) on 16 vCPUs (AMD EPYC), summing to 15 min.", "Together these used 4.2 vCPU-hours."]}}